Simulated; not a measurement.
{"formula": "BeZnSi2P4", "space_group": "I-4", "property": "spin–orbit splittings at the band edges", "method": {"name": "r²SCAN with spin–orbit coupling", "program": "dft", "known_error": "In our tests on 11 semiconductors with no atom heavier than tellurium, r²SCAN's split-off energies were typically 5% under the measured ones (in Carrier and Wei, arXiv:cond-mat/0403409), while its gaps are usually too narrow, and its spin splittings have had only one test against measurement (Sakano et al., arXiv:1205.3005)."}, "notes": ["The bands, and so the gap, were made self-consistent with spin–orbit coupling, with no atom moved.", "Coordinates of k are in the reciprocal axes of the conventional cell.", "The remaining notes are on the crystal's structure and ground state.", "The gap in r²SCAN is typically 20 to 30% too narrow, by our tests."], "values": {"r²SCAN_gap_without_the_coupling_eV": 1.56, "r²SCAN_gap_with_the_coupling_eV": 1.54, "valence_top_at": "Γ", "conduction_bottom_at": "near k = (0.12, 0, 1)", "valence_split_off_energy_eV": 0.059, "valence_spin_splitting_meV": 0, "valence_spin_splitting_coefficient_α_eV_Å": "under 0.05", "conduction_spin_splitting_meV": 3}, "structure": {"cell": {"a": 5.242, "c": 10.355}, "sites": [["Be", "2a", 0, 0, 0], ["Zn", "2c", 0, 0.5, 0.25], ["Si", "2b", 0, 0, 0.5], ["Si", "2d", 0, 0.5, 0.75], ["P", "8g", 0.2372, 0.2518, 0.8803]], "relaxed_in": "r²SCAN", "starting_structure": "a calculated one from the Open Quantum Materials Database"}, "ground_state": {"method": "r²SCAN", "program": "dft", "energy_above_hull_meV_per_atom": 10, "magnetic_order": "none"}, "notes_on_the_results": {"notes": ["Without the coupling, the valence edge at Γ has three levels within 36 meV. With it, the second pair of levels there lies 19 meV lower than the first, and the third 77 meV lower. That fits one threefold level which the crystal field has split, with a split-off energy of 59 meV, though the levels' orbitals weren't examined.", "Without the coupling, the conduction edge isn't a threefold level that lies clear of the other bands, so it gets no split-off energy.", "Spins at the valence edge: the band's two branches lie within 1 meV of each other. Near Γ they have no splitting that is linear in k, or one with a coefficient under 0.05 eV Å.", "Spins at the conduction edge: the band's two branches lie 3.2 meV apart. The edge lies 0.147 Å⁻¹ from the zone-boundary point k = (0, 0, 1), where time reversal makes them meet, and 83 meV lower than the band there. That is more than the splitting, so the edge has been moved by something else, and no Rashba coefficient describes it."]}, "run_times": {"this_property": ["r²SCAN+SOC single point with band energies (8 atoms, 75 k-points, with a search for the band edges): 22 s on 16 vCPUs (AMD EPYC)."]}}